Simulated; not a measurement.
{"fragment": "NH3", "formula": "H3N", "covered_by": "F*, 12 in the cell, or 10.7 a nm²", "face": "Mo(110)", "about": "Part of a network of reactions for the thermal atomic layer deposition of Mo on itself. The slab was cut from the crystal at rev-vdW-DF2's lattice (a = 3.149 Å), and is 6.7 Å thick, with its lowest 50% of atoms held. In rev-vdW-DF2's tests of this slab with Cl, CO and an adatom, a finer k-mesh than the energies' moved an energy of adsorption by up to 0.03 eV (1.5%), a wider cell (where the site was the same) by 0.02 eV (0.8%), and more held layers by 0.02 eV (0.9%), where the percentages are of those energies' mean size. ", "method": "Plane-wave PAW DFT in our DFT code. rev-vdW-DF2 made the structures and vibrations, from starts that learned potentials proposed, and r²SCAN+rVV10, optB88-vdW and RPBE are single points on those structures. optB88-vdW is close kin to rev-vdW-DF2, so their agreement shows little. RPBE has no dispersion, so it binds large fragments too weakly, to the slab and to each other. A star marks what is adsorbed. Energies are electronic, with no zero-point energy unless they say so. PET-MAD ran with D3 dispersion. The slab is Mo64, with its lowest 32 atoms held, in a cell of 1.12 nm² by 22.5 Å, with a dipole correction. Its k-mesh is 2×2 shifted for structures and 3×3 for energies, which are extrapolated from a Gaussian smearing of 0.2 eV. Each energy had a search for lower electronic states. rev-vdW-DF2's also tested for a magnet, and the other methods have spin only where it found one. In a bond or a structure the slab's atoms are marked (s) and the layer's (l), and z is from the slab's highest atom under the layer alone. Atoms count as bonded within 1.22 times the sum of their covalent radii plus 0.1 Å, and hollows of different stacking aren't told apart. Wavenumbers are with the slab held still, so by the reduced mass the stretch of a bond to one of its atoms is too low, by up to about half where that atom is much the lighter. The layer is held still too, so the stretch of a heavy atom's bond to one of its light atoms can be several times too low. The layer's copies are spectators, and whatever the equation names is added to them. Every structure has that same count, which stay whole on the slab but are arranged anew, and its energy is taken against the layer alone, as its own search arranged it, which needn't be the lowest way. What is added can squeeze the spectators into the rest of a small cell, which can cost more than on a wide face at this coverage. Only a metal atom that is added, bare or in a complex, may bond to spectators, and not if one of its ligands is their like. Any other bond to one counts as another species, and so as another step. Whether such a layer would form, or last at a process's temperature, isn't tested here.", "the_layer_alone_in_rev-vdW-DF2": {"copies_by_their_bonds": {"F to 3 Mo": 8, "F to 2 Mo": 4}}, "known_errors": ["Against 9 binding energies of H, O and small molecules on Ru, Rh and Ir, derived from measurements, the mean absolute error was 0.33 eV (29% of the mean size) in rev-vdW-DF2, 0.49 (43%) in r²SCAN+rVV10, 0.33 (29%) in optB88-vdW and 0.29 (25%) in RPBE. In rev-vdW-DF2, all of them were too strong. RPBE's error is mostly that of NH₃ and two alkanes, which it binds too weakly or not at all. In rev-vdW-DF2, 7 differences between them of over 0.2 eV (0.61 on average) were 25% off, and 100% had the right sign. So rev-vdW-DF2 missed our pass mark (0.2 eV and 25%, with differences under 50% off and 85% right in sign). Trends between faces are barely tested. No measured case had a halogen, a precursor or a large ligand, or was on Mo or a compound.", "That check is of clean faces. Among spectators only two values were checked, water's binding among O on Ru and CO's barrier to burning among O on Rh (with 0.44 of a layer, against the measured 0.5), and the mean absolute error was 0.18 eV (20% of the mean size) in rev-vdW-DF2, 0.33 (37%) in r²SCAN+rVV10, 0.18 (21%) in optB88-vdW and 0.27 (30%) in RPBE. These are too few for a pass.", "A lower arrangement may exist. A fragment that is no step's reactant has seldom had such a start.", "Of 161 random states and tops on covered faces, a search twice as long from another seed found one lower by over 0.1 eV for 29 (18%), by 1.12 eV at most, and only a higher one for 25. It found one for 1 of the 2 that had none.", "In 14 random cases with no spin in the narrower cells, VASP's r²SCAN+rVV10 gave the saddles' heights over their two ends within 0.008 eV of this program's on average (1.0% of their mean size), and 0.04 eV at worst."], "search": "The learned potential PET-MAD relaxed 56 starts, and then 32 changes to the lowest. Another learned potential relaxed the lowest again. DFT relaxed 4 of the proposed structures.", "reaction": "NH3(g) → NH3*", "its_energy_eV": {"covered": {"rev-vdW-DF2": -1.27, "r²SCAN+rVV10": -1.34, "optB88-vdW": -1.3, "RPBE": -0.74, "range": "0.60 eV, 52% of their mean size (0.07 eV without RPBE)", "signs": "agree"}, "clean": {"rev-vdW-DF2": -1.12, "r²SCAN+rVV10": -1.21, "optB88-vdW": -1.12, "RPBE": -0.67}}, "rise_from_the_clean_face_eV": {"rev-vdW-DF2": -0.16, "r²SCAN+rVV10": -0.13, "optB88-vdW": -0.18, "RPBE": -0.07, "range": "0.11 eV, 81% of their mean size (0.05 eV without RPBE)", "signs": "agree"}, "in_rev-vdW-DF2": {"bonded": "N to 1 Mo", "bonded_on_the_clean_face": "N to 1 Mo", "bonds_to_the_slab_Å": {"N1–Mo(s)": [2.29]}, "own_bonds_Å": {"N1–H2": 1.03, "N1–H3": 1.02, "N1–H4": 1.03}, "bader_charge_e": 0.15, "bader_charges_e": {"N1": -1.07, "H2": 0.42, "H3": 0.39, "H4": 0.41}, "work_function_eV": {"the_layer_alone": 5.59, "with_it": 4.97}, "wavenumbers_cm-1": "120 190 216 334 610 664 1216 1583 1597 3309 3410 3430", "to_the_nearest_spectators_Å": ["H2–F(l) 2.03", "H4–F(l) 2.25", "N1–F(l) 2.69"], "structure_Å": "N1 0.00 0.00 2.20; H2 -0.17 -0.96 2.53; H3 0.86 0.35 2.63; H4 -0.76 0.60 2.54; Mo(s) 0.15 -0.02 -0.08; F(l) -0.44 -2.75 1.62; F(l) -2.24 1.82 1.37; F(l) 0.46 2.59 1.65"}, "run_times": ["a search for a fragment's layers with the learned potential PET-MAD (90 atoms): 5,253 s on 16 vCPUs (AMD EPYC).", "anneals by molecular dynamics, and relaxations with a learned potential, and not DFT (76 atoms): 202 s on one shared H100.", "relaxations with a learned potential, and not DFT, 2 runs (76 to 80 atoms): 2 s each on one shared H100.", "rev-vdW-DF2 relaxation of a slab in our DFT code, 9 runs (76 to 80 atoms): 44 to 183 s each on 16 vCPUs (AMD EPYC, Intel Xeon).", "rev-vdW-DF2 single point on a slab in our DFT code, with a search for lower electronic states, 3 runs (76 to 80 atoms): 23 to 313 s each on 16 vCPUs (AMD EPYC).", "a search for a fragment's poses with the learned potential PET-MAD (68 atoms): 48 s on 16 vCPUs (AMD EPYC).", "a search for a fragment's poses among spectators with the learned potential PET-MAD (80 atoms): 231 s on 16 vCPUs (AMD EPYC).", "r²SCAN+rVV10 single point on a slab in our DFT code, with a search for lower electronic states, 2 runs (76 to 80 atoms): 162 to 183 s each on 16 vCPUs (AMD EPYC, Intel Xeon).", "optB88-vdW single point on a slab in our DFT code, with a search for lower electronic states, 2 runs (76 to 80 atoms): 45 to 201 s each on 16 vCPUs (AMD EPYC, Intel Xeon).", "RPBE single point on a slab in our DFT code, with a search for lower electronic states, 2 runs (76 to 80 atoms): 31 to 42 s each on 16 vCPUs (AMD EPYC).", "rev-vdW-DF2 force constants of an adsorbate by finite differences in our DFT code (80 atoms): 987 s on 16 vCPUs (AMD EPYC)."]}